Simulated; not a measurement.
{"formula": "CaNiRuAs2", "space_group": "I-4m2", "property": "orbital make-up of the electronic states", "method": {"name": "r²SCAN, with Löwdin's projections of the states", "program": "our DFT code", "known_error": "In our tests on 61 crystals, our DFT code and VASP agreed within 0.05 eV on a centre and 1 point on a share nine times in ten, but another choice of orbitals often changes a share by 10 to 60% of itself, and typically moves a centre by 0.1 eV, or by 0.3 for an early metal's d and 0.7 for a metal's p."}, "notes": ["Our DFT code projects the states on free atoms' orbitals, made orthogonal by Löwdin's method, and our own script averages over energy, so counts and shares are approximate.", "A shell's centre is the mean energy of the middle 80% of its filled states, over all its element's atoms, and its marks are the means around their 10% and 90% points. Its count includes its share of the bonds, so a formally empty shell has one too.", "Energies are from the Fermi level, and states are counted down to −12 eV, or −17 for As 4s and As 4p. A shell may have gaps between its marks, so its centre is a mean and needn't be a level. Weight in a distant band can pull a mark far out, and the centre too.", "Densities of states are of both spins, and are converged to about 5%, except beside narrow peaks and in dips. Those at the Fermi level are averaged over about 0.1 eV, so beside a steep edge they take in its tail.", "The rest of the states lies in shells that aren't named, such as most elements' outer s, or in no orbital, as between the atoms. Most metals' empty p shells aren't projected on, so their neighbours' counts and shares take in part of that weight.", "The empty d shell of Ca is projected on for the shares, and not for the counts.", "The d shell of Ca is wide enough to take in part of the neighbours' states, so its weight at the Fermi level can be too high."], "caution": "The crystal's structure or ground state is in some doubt; see the notes after the results.", "structure": {"cell": {"a": 3.924, "c": 11.61}, "sites": [["Ca", "2a", 0, 0, 0], ["Ni", "2c", 0, 0.5, 0.25], ["Ru", "2d", 0, 0.5, 0.75], ["As", "4e", 0, 0, 0.3675]], "relaxed_in": "r²SCAN", "starting_structure": "a calculated one from the Alexandria database"}, "values": {"filled_shells": {"Ni 3d": {"electrons_per_atom": 8.9, "centre_eV": -2.43, "lower_mark_eV": -4.2, "upper_mark_eV": -1.3}, "Ru 4d": {"electrons_per_atom": 7.4, "centre_eV": -3.03, "lower_mark_eV": -5.5, "upper_mark_eV": -1.0}, "As 4s": {"electrons_per_atom": 1.7, "centre_eV": -12.12, "lower_mark_eV": -13.0, "upper_mark_eV": -6.9}, "As 4p": {"electrons_per_atom": 3.9, "centre_eV": -4.44, "lower_mark_eV": -6.2, "upper_mark_eV": -1.5}}, "states_at_the_fermi_level_per_eV_per_atom": 0.58, "mean_states_per_eV_per_atom_in_ranges_from_the_fermi_level": {"−1.5 to 0 eV": 0.49, "−0.3 to 0 eV": 0.52, "0 to 0.3 eV": 0.75, "0 to 1.5 eV": 0.6}, "shares_at_the_fermi_level_percent": {"Ru 4d": 32, "As 4p": 25, "Ni 3d": 22, "Ca 3d": 12, "As 4s": 2, "the rest": 7}, "states_at_the_fermi_level_per_eV_per_atom_of_its_element": {"Ca 3d": 0.34, "Ni 3d": 0.64, "Ru 4d": 0.92, "As 4s": 0.027, "As 4p": 0.36}}, "ground_state": {"method": "r²SCAN", "program": "our DFT code", "energy_above_hull_meV_per_atom": 70, "magnetic_order": "ferromagnetic", "kind_of_order_is_decided_in_this_method": false}, "notes_on_the_results": {"notes": ["Within 1.5 eV of the Fermi level the density of states, per eV and atom and averaged over about 0.1 eV, is highest (1.18) at the lower end of that range. Within 1.5 eV of the Fermi level it is lowest (0.34) at −0.70 eV.", "The remaining notes are on the crystal's structure and ground state.", "The magnetic order is undecided, since the lowest states are too close to rank with confidence. DFT often gives a metal weak moments that the real one lacks, so this one's may not be real."]}, "run_times": {"this_property": ["Our DFT code, r²SCAN single point with density of states, 2 runs (5 atoms, 10×10×10 k-mesh, 18×18×18 k-mesh for the density of states, spin-polarised): 81 to 87 s each on 16 vCPUs (Intel Xeon).", "Of these, the runs added for the analysis of the shells (methods run: r²SCAN) used 22 vCPU-minutes.", "Of these, the runs added for the analysis of the Fermi level (methods run: r²SCAN) used 23 vCPU-minutes.", "A calculation may also rest on runs that weren't added for it."]}}